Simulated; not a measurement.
{"material": "Pt3Bi2S2", "space_group": "I2_13 (199)", "method": "Plane-wave PAW DFT in our DFT code, on a perfect, fully ordered crystal, which may really be disordered, or stable only at another pressure or temperature. The main method, r²SCAN, relaxed it at 0 K within its space group, and searched its primitive cell for a lower electronic or magnetic state. Its Fermi surface is in r²SCAN, PBEsol, LAK (the meta-GGA of Lebeda, Aschebrock and Kümmel), HSE06 and r²SCAN with spin–orbit coupling, all from that structure and any moments, with no further search. Spin–orbit coupling is left out unless it's named. The interpolated bands were cut into sheets at a row of energies, for a thermal mean at 295 K, and Chambers's formula was summed over the electrons' semiclassical orbits on them, without magnetic breakdown. Except in any section on phonons, the scattering isn't calculated. Every state is assumed to have either the same mean free path λ or the same relaxation time, whose size then cancels from the weak-field Hall coefficient.", "definitions": "The Hall tensor R is that of E = (R B) × J, and is negative for electrons. Its mean is a third of its trace. The Hall density is 1/|eR|, from that mean, and counts the carriers only for a single round pocket. ρλ is the resistivity times an equal path, and its mean is that of the mean conductivity. The Hall mobility is the size of the mean R over the mean resistivity, so in an anisotropic metal it mixes directions. It's left out where the anisotropy is extreme, or puts it above the mobility for every choice of axes. The ballistic conductance is per area of the named plane. x lies along a, y in the plane of a and b, and z at right angles to both.", "tests": "Our tests, as shares of a Hall tensor's largest component (or of 0.5e-10 m³/C, if that is more), for assumed scattering: in the main method, finer meshes and sheets moved about 4,000 metals' tensors at 0 K by a median 0.3%, about one in 100 by over 10%, and the worst by 56%. Our own sum over the triangles stands in for the orbits where the usual sheets failed, where ρλ differs over tenfold between directions, or where the tensors at 0 and 295 K lie very far apart. In PBEsol, VASP with BoltzTraP2 repeated 131 cells of up to 8 atoms within a median 2.5% for equal paths and 5% for equal times, though a tenth were over about 20% off, and the worst 73%. The finer settings moved the mean transverse magnetoresistance at 100 T nm by a median 0.3% of itself and up to 20%, where it's over 0.001%. HSE06's k-mesh is twice as coarse as the others', and neither it nor the phonons' meshes were tested.", "lab_check": "Our Hall coefficients missed their lab check, which was fixed beforehand for equal paths. In 15 nonmagnetic compounds at room temperature, two of them silicides and none an aluminide, the main method's differed from the measured ones by a median 59%, with one sign wrong, and 5 of 14 elements' signs were wrong too. For equal times the compounds' differed by 57%, with no sign wrong. With the phonons' own scattering they differed by 39%, with no sign wrong, in the 14 that gave a value. Most of the measurements are of films or were read off figures, and three doubtful ones were left out. Other studies of three of our worst misses, which we looked for only afterwards, differ from those used by up to tenfold and lie nearer to ours, so these figures may overstate our errors up to twofold.", "doubts": ["Some of these results are doubtful; see the notes after them."], "with_the_phonons'_scattering": "Its phonons weren't calculated, so its stability is unchecked too.", "Hall_coefficient_at_295_K_for_assumed_scattering_1e-10_m3_C": {"r²SCAN": {"equal_mean_free_paths": 1.36, "equal_relaxation_times": 11.2}, "PBEsol": {"equal_mean_free_paths": 2.0, "equal_relaxation_times": 12.2}, "LAK": {"equal_mean_free_paths": 1.35, "equal_relaxation_times": 10.6}, "HSE06": {"equal_mean_free_paths": 1.29, "equal_relaxation_times": 11.6}, "r²SCAN with spin–orbit coupling": {"equal_mean_free_paths": -7.71, "equal_relaxation_times": 9.65}}, "its_mean_for_equal_paths": {"sign": "The methods disagree on its sign.", "range_across_methods_1e-10_m3_C": 9.71, "as_percent_of_their_mean_size": 350.0, "equal_times_give_the_opposite_sign_in": ["r²SCAN with spin–orbit coupling"]}, "from_that_mean": {"r²SCAN": {"sign": "as of holes", "Hall_density_1e22_per_cm3": 4.59, "Hall_density_per_atom": 1.0, "Hall_mobility_for_each_nm_of_path_cm2_V_s": 0.378}, "PBEsol": {"sign": "as of holes", "Hall_density_1e22_per_cm3": 3.12, "Hall_density_per_atom": 0.684, "Hall_mobility_for_each_nm_of_path_cm2_V_s": 0.55}, "LAK": {"sign": "as of holes", "Hall_density_1e22_per_cm3": 4.63, "Hall_density_per_atom": 1.01, "Hall_mobility_for_each_nm_of_path_cm2_V_s": 0.373}, "HSE06": {"sign": "as of holes", "Hall_density_1e22_per_cm3": 4.84, "Hall_density_per_atom": 1.06, "Hall_mobility_for_each_nm_of_path_cm2_V_s": 0.352}}, "by_band_in_r²SCAN_for_equal_paths": {"about": "The bands near the Fermi level, upwards in energy, but for those with next to no part. Two that a screw axis sticks together on a face of the zone count as one.", "bands": [{"percent_of_the_conductivity": 9.7, "part_of_the_mean_Hall_coefficient_1e-10_m3_C": 3.15}, {"percent_of_the_conductivity": 35.9, "part_of_the_mean_Hall_coefficient_1e-10_m3_C": 9.07}, {"percent_of_the_conductivity": 54.3, "part_of_the_mean_Hall_coefficient_1e-10_m3_C": -10.9}]}, "magnetoresistance": {"about": "The rise of the resistivity in a field, in % and to no finer than 0.001, for equal paths. It depends only on the field times the path. A mean is over fields and currents along x, y and z. These values have no lab check.", "transverse_mean": {"r²SCAN": {"100 T nm": 1.3, "1000 T nm": 50.0}, "PBEsol": {"100 T nm": 1.3, "1000 T nm": 49.0}, "LAK": {"100 T nm": 1.3, "1000 T nm": 50.0}, "HSE06": {"100 T nm": 1.3, "1000 T nm": 50.0}, "r²SCAN with spin–orbit coupling": {"100 T nm": 1.7, "1000 T nm": 55.0}}, "longitudinal_mean": {"r²SCAN": {"100 T nm": 0.66, "1000 T nm": 22.0}, "PBEsol": {"100 T nm": 0.65, "1000 T nm": 22.0}, "LAK": {"100 T nm": 0.63, "1000 T nm": 21.0}, "HSE06": {"100 T nm": 0.69, "1000 T nm": 24.0}, "r²SCAN with spin–orbit coupling": {"100 T nm": 1.3, "1000 T nm": 25.0}}}, "Fermi_surface": {"r²SCAN": {"rho_lambda_1e-16_ohm_m2": 36.0, "mean_speed_1e5_m_s": 6.67, "ballistic_conductance_1e15_S_m2": {"(001)": 0.208, "(110)": 0.207, "(111)": 0.21}}, "PBEsol": {"rho_lambda_1e-16_ohm_m2": 36.3, "mean_speed_1e5_m_s": 6.31, "ballistic_conductance_1e15_S_m2": {"(001)": 0.206, "(110)": 0.205, "(111)": 0.209}}, "LAK": {"rho_lambda_1e-16_ohm_m2": 36.1, "mean_speed_1e5_m_s": 6.7, "ballistic_conductance_1e15_S_m2": {"(001)": 0.208, "(110)": 0.207, "(111)": 0.21}}, "HSE06": {"rho_lambda_1e-16_ohm_m2": 36.6, "mean_speed_1e5_m_s": 7.71, "ballistic_conductance_1e15_S_m2": {"(001)": 0.206, "(110)": 0.203, "(111)": 0.206}}, "r²SCAN with spin–orbit coupling": {"rho_lambda_1e-16_ohm_m2": 40.7, "mean_speed_1e5_m_s": 5.19, "ballistic_conductance_1e15_S_m2": {"(001)": 0.186, "(110)": 0.182, "(111)": 0.185}}}, "at_0_K": {"Hall_coefficient_1e-10_m3_C": {"r²SCAN": {"equal_mean_free_paths": 0.909, "equal_relaxation_times": 11.1}, "r²SCAN with spin–orbit coupling": {"equal_mean_free_paths": -9.73, "equal_relaxation_times": 8.56}}, "largest_change_of_a_component_with_finer_meshes_and_sheets_in_r²SCAN": {"equal_mean_free_paths": {"1e-10_m3_C": 0.002, "percent_of_the_largest_component": 0.2}, "equal_relaxation_times": {"1e-10_m3_C": 0.004, "percent_of_the_largest_component": 0.0}}}, "copper_calculated_likewise": {"Hall_coefficient_at_295_K_1e-10_m3_C": {"with_the_phonons'_scattering": {"r²SCAN": -0.399, "PBEsol": -0.389, "RPBE": -0.477}, "equal_mean_free_paths": {"r²SCAN": -0.357, "PBEsol": -0.358, "LAK": -0.35, "HSE06": -0.375}, "equal_relaxation_times": {"r²SCAN": -0.452, "PBEsol": -0.453, "LAK": -0.444, "HSE06": -0.472}}, "transverse_magnetoresistance_at_100_T_nm_percent": {"r²SCAN": 0.027, "PBEsol": 0.027, "LAK": 0.027, "HSE06": 0.028}}, "structure_in_r²SCAN": {"conventional_cell": {"lengths_A": [8.4955, 8.4955, 8.4955], "angles_deg": [90.0, 90.0, 90.0]}, "primitive_vectors_A": [[-4.2478, 4.2478, 4.2478], [4.2478, -4.2478, 4.2478], [4.2478, 4.2478, -4.2478]], "fractional_sites": [["Pt", 0.25, 0.5417, 0.2917], ["Pt", 0.75, 0.9583, 0.2083], ["Pt", 0.2917, 0.25, 0.5417], ["Pt", 0.2083, 0.75, 0.9583], ["Pt", 0.5417, 0.2917, 0.25], ["Pt", 0.9583, 0.2083, 0.75], ["Bi", 0.0156, 0.0156, 0.0156], ["Bi", 0.5, 0.0, 0.4844], ["Bi", 0.0, 0.4844, 0.5], ["Bi", 0.4844, 0.5, 0.0], ["S", 0.5456, 0.5456, 0.5456], ["S", 0.5, 0.0, 0.9544], ["S", 0.0, 0.9544, 0.5], ["S", 0.9544, 0.5, 0.0]]}, "notes_on_the_results": {"doubts": ["In r²SCAN its bands' parts of the mean Hall coefficient for equal paths nearly cancel, so unequal scattering could change even its sign."]}, "run_times": ["r²SCAN relaxation of the crystal, with a search for lower electronic states, in our DFT code (14 atoms): 163 s on 32 vCPUs (AMD EPYC).", "r²SCAN Fermi sheets at 295 K, with their orbits in a magnetic field, in our DFT code (14 atoms): 57 s on 16 vCPUs (Intel Xeon).", "r²SCAN Fermi sheets at 0 K, with their orbits in a magnetic field, in our DFT code, 2 runs (14 atoms): 42 to 102 s each on 16 vCPUs (AMD EPYC 9755).", "PBEsol Fermi sheets at 295 K, with their orbits in a magnetic field, in our DFT code (14 atoms): 27 s on 16 vCPUs (AMD EPYC).", "LAK Fermi sheets at 295 K, with their orbits in a magnetic field, in our DFT code (14 atoms): 38 s on 16 vCPUs (AMD EPYC).", "HSE06 Fermi sheets at 295 K, with their orbits in a magnetic field, in our DFT code (14 atoms): 277 s on 16 vCPUs (Intel Xeon).", "r²SCAN with spin–orbit coupling Fermi sheets at 295 K, with their orbits in a magnetic field, in our DFT code (14 atoms): 251 s on 16 vCPUs (Intel Xeon).", "r²SCAN with spin–orbit coupling Fermi sheets at 0 K, with their orbits in a magnetic field, in our DFT code (14 atoms): 109 s on 16 vCPUs (AMD EPYC)."]}